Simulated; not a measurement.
{"formula": "HfCoCuSn", "space_group": "F-43m", "property": "Bader charges", "method": {"name": "r²SCAN, with Bader's analysis of the density", "program": "our DFT code", "known_error": "In our tests on over 100 crystals, our DFT code's and VASP's mean charges of an element differed by 0.01 e in the median, and by about 0.3 e at most, in perchlorates, where our DFT code's match a calculation with all the electrons."}, "notes": ["A Bader charge is not an oxidation state: in a salt it's usually smaller, and in an alloy it also counts how the atoms share the space.", "Our own script averages the atoms' charges, and gives any maximum of the density on a bond between two like atoms of a non-metal or metalloid to those atoms.", "The values leave out spin–orbit coupling.", "The remaining notes are on the crystal's structure and ground state.", "r²SCAN puts the magnetic metals Cr, Fe and Co too low in energy beside many of their compounds, so one that has been made can seem unstable, most of all where that element is among its competing phases.", "r²SCAN can choose the wrong magnetic order, or give one to a crystal that really has none."], "caution": "The crystal's structure or ground state is in some doubt; see the notes after the results.", "structure": {"cell": {"a": 6.27}, "sites": [["Hf", "4a", 0, 0, 0], ["Co", "4c", 0.25, 0.25, 0.25], ["Cu", "4d", 0.75, 0.75, 0.75], ["Sn", "4b", 0.5, 0.5, 0.5]], "relaxed_in": "r²SCAN", "starting_structure": "a calculated one from the Open Quantum Materials Database"}, "values": {"mean_charges_e": {"Hf": 1.44, "Co": -0.86, "Cu": -0.42, "Sn": -0.16}, "mean_basin_volumes_Å3": {"Hf": 13.7, "Co": 15.3, "Cu": 13.6, "Sn": 19.0}}, "ground_state": {"method": "r²SCAN", "program": "our DFT code", "energy_above_hull_meV_per_atom": 110, "magnetic_order": "antiferromagnetic"}, "notes_on_the_results": {"notes": ["The remaining notes are on the crystal's structure and ground state.", "In its magnetic order, a distortion strains the crystal by up to 0.2% and shifts atoms by up to 0.01 Å, which is averaged out in the structure that is given.", "Calculated moments can open a gap as narrow as this crystal's in one that is really a metal, as r²SCAN's do in TaSe₂, though a real gap may also be wider."]}, "run_times": {"this_property": ["Our DFT code, r²SCAN single point with Bader charges (8 atoms, 338 k-points, spin-polarised): 81 s on 4 vCPUs (AMD EPYC)."]}}